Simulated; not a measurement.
{"formula": "Tl2F5", "space_group": "C2/c", "property": "optical response and colour of a metal", "method": {"name": "r²SCAN", "program": "dft", "known_error": "In our tests on 21 metals, its reflectance near 633 nm missed the measured one by 4 percentage points in the median, but by 19 to 28 in copper, TiN and AuAl₂, and in an earlier test by 38 in VN."}, "notes": ["The spectrum is that of independent particles, without local fields or spin–orbit coupling. The free electrons' damping isn't calculated, but taken as 0.1 eV. The transitions between bands are smeared by 0.1 eV, and their lifetimes, which would smooth peaks and dips, are left out.", "A reflectance is a flat surface's at normal incidence, and the colour is that of its mirror reflection in daylight. They and ε are means over polarisations. The film is free-standing and has that mean ε, and the sunlight is AM1.5G. The sphere is far smaller than the wavelength, and a value for a range is a mean over photon energy. The dip is the lowest clear local minimum from 390 to 750 nm, and its place is only rough.", "The lowest plasmon is taken as the first energy at which ε₁ rises through zero with an ε₂ under 2, or under 5 if that zero is sharp. The strongest peak of energy loss can lie far higher."], "caution": "The crystal's structure or ground state is in some doubt; see the notes after the results.", "values": {"unscreened_plasma_energy_of_free_electrons_eV": 3.09, "least_unscreened_plasma_energy_over_polarisations_eV": 2.88, "polarisation_of_plasmon_and_onset": "in the direction in which the crystal conducts best", "lowest_plasmon_eV": 1.98, "interband_onset_eV": null, "width_of_clear_window_above_plasmon_eV": 2.5, "reflectance_percent": {"450 nm": 3, "550 nm": 0, "633 nm": 21, "650 nm": 29}, "permittivity_at_633_nm": {"ε1": 0.21, "ε2": 0.21}, "dip_in_reflectance": {"wavelength_nm": 540, "reflectance_percent": 0}, "interband_ε2": {"0.5 eV": 2.4, "0.75 eV": 1.2, "1 eV": 0.94, "1.25 eV": 0.51, "1.5 eV": 0.26, "2 eV": 0.08, "3 eV": 0.01, "5 eV": 1.8}, "colour_CIELAB": {"L*": 22, "a*": 47, "b*": 7, "C*": 47}, "sunlight_absorbed_by_an_opaque_piece_percent": 53, "daylight_through_a_10_nm_film_percent": 98, "width_of_hyperbolic_range_eV": 0.07, "absorption_of_a_small_sphere_in_water_um2_per_um3": {"400 to 700 nm": 1.6, "700 to 1350 nm": 45}, "mean_interband_ε2_from_800_to_2500_nm": 0.91}, "structure": {"cell": {"a": 12.773, "b": 5.213, "c": 5.945, "beta": 100.51}, "sites": [["Tl", "8f", 0.1163, 0.2268, 0.0899], ["F", "4e", 0, 0.9303, 0.25], ["F", "8f", 0.085, 0.3886, 0.4231], ["F", "8f", 0.2153, 0.0762, 0.8276]], "relaxed_in": "r²SCAN", "starting_structure": "a calculated one from the Alexandria database"}, "ground_state": {"method": "r²SCAN", "program": "dft", "energy_above_hull_meV_per_atom": 69, "magnetic_order": "none"}, "notes_on_the_results": {"notes": ["The free electrons' plasma energy is 3.09 eV (3.3 at 21° from c, 3.0 along b and 2.9 at 11° from a). The plasmon is given for light polarised in the direction in which the crystal conducts best. With the transitions between bands, the lowest plasmon lies at 1.98 eV, where that polarisation's ε₁ rises through zero and ε₂, with the free electrons' part, is 0.20.", "Up to 8 eV, the mean ε₂ of the transitions between bands has a local peak of 3.8 at 6.6 eV. For light polarised in the direction in which the crystal conducts best, the ε₂ of the transitions between bands is already over 1 at 0.3 eV, the lowest energy that is looked at, so no onset is given. But it falls under 1 higher up. Counting only energies below 5 eV, it stays there longest from 0.95 eV, and that stretch ends at 4.48 eV. It stays under 1 from the plasmon up to 4.48 eV, which is a clear window of 2.50 eV.", "At 633 nm, by axis, ε is −0.18 + 0.19i at 44° from c, 0.28 + 0.24i along b and 0.53 + 0.21i at 34° from a. Depending on the polarisation, the reflectance runs from 3 to 51%, a contrast of 48 points.", "Between 0.5 and 5 eV, a small sphere of it in water absorbs with its most prominent peak at 1.39 eV, where its cross-section for each volume is 117 μm² per μm³ and ε is −3.6 + 0.66i for the polarisation that absorbs most. The sphere's plasmon needs ε₁ near −3.5 and a small ε₂.", "From 1.88 eV to 1.95 eV the crystal is hyperbolic: ε₁ is negative for one polarisation and positive for another, and in both larger in size than ε₂. The loss matters least at 1.91 eV, where ε is −0.36 + 0.21i at 44° from c and 0.38 + 0.23i at 34° from a. Its lower end is set by the positive ε₁, and just beyond it ε is 0.24 + 0.25i at 33° from a. Its upper end is set by the negative ε₁, and just beyond it ε is −0.17 + 0.19i at 44° from c.", "The remaining notes are on the crystal's structure and ground state.", "The crystal lies 69 meV per atom above another structure of this formula, one built by analogy with a form of TlY₃F₁₀, in space group P6_3mc.", "In our runs, under 1% of the halogen-rich crystals that began from a measured structure were metals without moments. So the real crystal may distort, split its valences or take moments, and have a gap, though HSE06 seldom opened one in such a metal's own structure."]}, "run_times": {"this_property": ["r²SCAN single point with independent-particle optics (14 atoms, 360 k-points, 180-point k-mesh for the optics, 123 bands, k·p interpolation between the k-points): 25 s on 16 vCPUs (Intel Xeon)."]}}